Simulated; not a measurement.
{"formula": "Cu6AmO8Cl", "space_group": "Fm-3m", "property": "magnetic ground state among collinear orders", "method": {"name": "r²SCAN+U (U = 3 eV on Cu)", "program": "dft", "known_error": "It can choose the wrong order, or give one to a crystal that really has none, and on three antiferromagnets of divalent Cu in our tests, r²SCAN with a U made the strongest coupling 1.3 to 1.9 times the measured one."}, "notes": ["The moments are spins alone, and a site's is that within a sphere whose radius is about 0.4 of its atom's shortest bond.", "The values with spin–orbit coupling rest on a further run, with no atom moved and the spins started along c. All the others leave it out.", "The polarisation is averaged over about 0.1 eV.", "Nearly all the compounds of Am from which the hull is built are copies of like elements' compounds, so a missing competing phase is likelier than usual.", "A partly filled 5f shell has several states in r²SCAN, and a calculation can end in one that is up to 0.1 eV per atom above the lowest, with another gap and another ranking of the magnetic orders. In our tests against measurement, r²SCAN bound trivalent americium too weakly, by about 0.8 eV for each Am atom, and tetravalent by 0.4. So it can make americium divalent where it really isn't.", "The moments on americium are the spins alone, without the orbital moment. In trivalent americium, the usual kind, the orbital moment cancels the spin, so americium may really have no moment.", "The fillings of the 5f orbitals in these states weren't compared, so some of the difference between them may not be a coupling of the spins."], "caution": "Some of these results are doubtful; see the notes after them.", "structure": {"cell": {"a": 9.268}, "sites": [["Cu", "24d", 0, 0.25, 0.25], ["Am", "4a", 0, 0, 0], ["Cl", "4b", 0.5, 0.5, 0.5], ["O", "32f", 0.1433, 0.1433, 0.1433]], "relaxed_in": "r²SCAN+U (U = 3 eV on Cu)", "starting_structure": "a guess, made by putting other elements into another crystal's structure, with its cell estimated from like compounds, by learned potentials and a fit to DFT's volumes"}, "values": {"magnetic_order": "ferrimagnetic", "kind_of_order_is_decided_in_this_method": false, "net_moment_μB_per_formula_unit": 4.0, "magnetisation_T": 0.23, "site_moments_μB": {"Cu": [0.52, -0.66], "Am": 4.58, "O": [-0.03, -0.27]}, "spin_polarisation_at_fermi_level_percent": 100, "whole_band_gap_of_the_insulating_spin_eV": 1.63, "with_spin_orbit": {"sizes_of_spin_moments_μB": {"Cu": {"from": 0.54, "to": 0.66}, "Am": 4.32, "O": {"from": 0.02, "to": 0.27}}, "net_spin_moment_μB_per_formula_unit": 3.85}, "without_it_on_the_same_k_points": {"sizes_of_spin_moments_μB": {"Cu": {"from": 0.52, "to": 0.66}, "Am": 4.58, "O": {"from": 0.03, "to": 0.28}}, "net_spin_moment_μB_per_formula_unit": 4.0}, "list_of_orders": [{"order": "the ground state's order (spins opposed in all of the Cu–Cu pairs at 3.25 Å, all of the Am–Cu pairs at 3.25 Å and none of the Cu–Cu pairs at 3.31 Å)", "energy_meV_per_magnetic_atom": -29}, {"order": "spins opposed in 2/3 of the Cu–Cu pairs at 3.25 Å, 2/3 of the Am–Cu pairs at 3.25 Å and 1/3 of the Cu–Cu pairs at 3.31 Å", "energy_meV_per_magnetic_atom": -23}, {"order": "spins opposed in 2/3 of the Cu–Cu pairs at 3.25 Å, 1/3 of the Am–Cu pairs at 3.25 Å and 2/3 of the Cu–Cu pairs at 3.31 Å", "energy_meV_per_magnetic_atom": -21}, {"order": "parallel spins", "energy_meV_per_magnetic_atom": 0}, {"order": "Am opposed to Cu (spins opposed in none of the Cu–Cu pairs at 3.25 Å, all of the Am–Cu pairs at 3.25 Å and none of the Cu–Cu pairs at 3.31 Å)", "energy_meV_per_magnetic_atom": 0.7}]}, "ground_state": {"method": "r²SCAN+U", "program": "dft", "energy_above_hull_meV_per_atom": 0}, "notes_on_the_results": {"notes": ["By their coarse meshes of k-points, the list's energies can be several meV off.", "The magnetic order is undecided, since the lowest states are too close to rank with confidence. One of them has a net moment of 6.0 μB per formula unit, and the values are for another. Spins are opposed in half of the Am–Cu pairs at 3.28 Å and in half of the Cu–Cu pairs at 3.28 Å.", "This is the lowest state found from 22 collinear starts. The list's distances and energies, per Cu or Am atom, are from rougher runs with fewer k-points, on the structure relaxed from parallel spins. With the two compared states relaxed and with the full k-points, this state lies 30 meV per Cu or Am atom below parallel spins. The list leaves out further states, from −19.1 up.", "In its magnetic order, a distortion strains the crystal by up to 1.5% and shifts atoms by up to 0.05 Å, which is averaged out in the structure that is given. Before that averaging, Am has 8 O (2 at 2.23 and 6 at 2.33 Å); half of Cu has 4 O at 1.95 Å and half has 4 O at 1.91 Å.", "The electrons with a U may settle in several states, and this is the lowest that a search found in this cell. A run that starts from free atoms' orbitals, with high parallel spins, ends instead in another metallic state. Before DFT's relaxation, which may have begun from a structure that a learned potential had relaxed, that lies 3 meV per atom above the lowest state that a search of the orbitals finds.", "It is a half-metal, with its gap in the minority spin. r²SCAN puts the filled 5f levels of americium too high and the empty ones too low, which can close a gap, and then makes its magnetic order and spin polarisation unreliable.", "The crystal comes out as a metal with its U, which suits insulators: a U favours moments, and an order of charges or orbitals that would open a gap can be missed.", "Spin–orbit coupling takes the ground state's density of states at the Fermi level from 0.15 to 0.10 per eV per atom."]}}